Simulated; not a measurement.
{"subject": "Segregation of Cu in place of Al to the coincidence interface of NiAl(110) with N-terminated wurtzite AlN(000-1)", "series": ["Guests in place of Al at the coincidence interface of NiAl(110) with N-terminated wurtzite AlN(000-1), in which the guest changes", "Cu in place of Al at the interfaces of NiAl (CsCl type), in which the other material or the faces that meet changes"], "method": "Plane-wave PAW r²SCAN, at a cutoff of 510 eV, with no spin–orbit coupling, zero-point energy or entropy. The periodic cell has 196 sites and one guest for every 0.93 nm² of the interface, 8.1 Å from its images. Its size is fixed, and its second interface, whose atoms are held, is 14.2 Å away across the NiAl. The learned potential PET-MAD proposed forms at the interface from 71 starts. r²SCAN relaxed 8 of those forms, mostly the likeliest to be lowest. The perfect crystal, in a cell of 128 sites, was searched likewise. Throughout, the perfect crystal included, the guest replaces one Al atom. It may prefer another sort of site, which isn't compared here. A guest beside a vacancy wasn't tried, and a large one may lie lower there. Nor was it tried on the sites of the AlN or inside that, where it may lie lower. Relaxations ran to 0.015 eV/Å, looser than the program's default, on 4 k-points with a Gaussian smearing of 0.25 eV. Each energy is a single point on 26 k-points, at a smearing of 0.15 eV, with a search for lower electronic states, extrapolated to no smearing. In those the program solves a few k-points and interpolates to the rest, which isn't its default, and the search's trials take a coarser mesh. The other cells' meshes are about as dense. The other methods are such single points on r²SCAN's lowest structures, scaled to their own volume of NiAl: PBEsol (480 eV, lengths × 0.9993) and RPBE (480 eV, lengths × 1.0186). Neighbours are an element's atoms up to 1.25 times as far as its nearest. A Bader charge is left out where the program warned that the basins are ill-defined. A segregation energy is a form's energy less that of the guest's lowest form in the perfect crystal, so a negative one means that the interface binds it. Whether the guest would dissolve or precipitate isn't tested.", "known_errors": "In our tests on 6 cases at interfaces, twice the area moved the lowest segregation energy by 0.04 eV on average (8% of the mean size, and at most 0.11 eV), and the change in the work of separation by 0.07 eV on average (8% of the mean size, and at most 0.18 eV). Harder searches on other potentials found a form over 0.05 eV lower, in the bulk or at the interface, in none of 20 random cases, and on the faces in 4 of 20. None of those tests had a compound wire or SiO2. ", "lab_check": "Too few measurements could be compared to pass or fail our segregation energies at interfaces. Against the only one, a loosely measured enthalpy at Al's interface with Al₂O₃, r²SCAN bound the guest too weakly, by 57% of the measured size.", "clean_interface": {"method": "r²SCAN", "surface_cells_of_wire_and_partner": [8, 11], "angle_between_their_shortest_lattice_vectors_deg": 12.4, "wire_strain_percent": 0, "partner_principal_strains_percent": [3.7, -2.7], "wire_thickness_A": 14.2, "partner_thickness_A": 10.3, "wire_atoms_in_a_full_layer": 16, "wire_atoms_added_at_the_interface": -4, "wires_outer_layers": [{"atoms": 12, "spacing_from_the_partners_first_layer_A": 1.84}], "pairs_across_the_interface": {"Al-Al": {"shortest_A": 2.65, "within_2.9_A": {"pairs_per_nm2": 6.5, "mean_A": 2.77}}, "Al-N": {"shortest_A": 1.88, "within_2.3_A": {"pairs_per_nm2": 7.5, "mean_A": 1.94}}, "Ni-Al": {"shortest_A": 2.72, "within_2.94_A": {"pairs_per_nm2": 5.4, "mean_A": 2.83}}, "Ni-N": {"shortest_A": 1.98, "within_2.34_A": {"pairs_per_nm2": 5.4, "mean_A": 2.03}}}, "work_of_separation_J_m2": 3.96, "parted_face": "The faces keep the interface's own arrangement or number of atoms, so they aren't both perfect.", "work_of_adhesion_against_a_perfect_face_J_m2": 3.44, "work_of_parting_one_layer_within_the_wire_J_m2": 3.42, "found_by": "learned potentials' searches over translations and the number of the wire's formula units, with the lowest forms relaxed in r²SCAN. The orientation and termination were chosen, and the interface was kept sharp.", "antisites": "The clean interface already has Ni on a site of the crystal's Al (2.8 Å from the plane). Sites here are named by their atoms in the clean cell. So a guest or vacancy in such an atom's place is really on the other sublattice, and its binding includes that antisite's removal, while the other element in its place restores the crystal's order."}, "in_the_perfect_crystal": [{"form": "in place of Al", "r²SCAN": {"site_without_the_guest": {"neighbours": "8 Ni at a mean 2.48 Å and 6 Al at a mean 2.86 Å", "Voronoi_volume_A3": 11.7}, "guest_to_neighbours_A": {"Ni": [2.5, 2.5, 2.5, 2.5, 2.51, 2.51, 2.51, 2.51], "Al": [2.82, 2.82, 2.82, 2.82, 2.82, 2.82]}, "guest_Voronoi_volume_A3": 11.9, "largest_move_of_the_host_A": 0.04, "guest_Bader_charge_e": -0.11}}], "at_the_interface": [{"form": "in place of Al, 3.0 Å from the plane", "such_places_per_nm2": 1.08, "r²SCAN": {"site_without_the_guest": {"neighbours": "6 Ni at a mean 2.43 Å and 5 Al at a mean 2.79 Å", "Voronoi_volume_A3": 14.2}, "guest_to_neighbours_A": {"Ni": [2.37, 2.43, 2.46, 2.47, 2.49, 2.5], "Al": [2.4, 2.7, 2.71, 2.82, 2.84]}, "guest_Voronoi_volume_A3": 13.4, "largest_move_of_the_host_A": 0.21, "guest_Bader_charge_e": -0.43, "segregation_energy_eV": -0.32}}, {"form": "in place of Al, 0.9 Å from the plane", "such_places_per_nm2": 1.08, "r²SCAN": {"site_without_the_guest": {"neighbours": "1 N at a mean 1.90 Å and 3 Ni at a mean 2.41 Å", "Voronoi_volume_A3": 14.9}, "guest_to_neighbours_A": {"N": [1.98], "Al": [2.44, 2.7, 2.77, 2.85, 3.0], "Ni": [2.48, 2.48, 2.66]}, "guest_Voronoi_volume_A3": 15.3, "largest_move_of_the_host_A": 0.16, "guest_Bader_charge_e": -0.12, "segregation_energy_eV": -0.25}}, {"form": "in place of Al, 2.9 Å from the plane", "such_places_per_nm2": 1.08, "r²SCAN": {"site_without_the_guest": {"neighbours": "7 Ni at a mean 2.48 Å and 6 Al at a mean 2.85 Å", "Voronoi_volume_A3": 12.7}, "guest_to_neighbours_A": {"Ni": [2.45, 2.47, 2.48, 2.51, 2.57, 2.58, 2.6], "Al": [2.58, 2.65, 2.66, 2.86, 2.87, 3.1]}, "guest_Voronoi_volume_A3": 12.6, "largest_move_of_the_host_A": 0.17, "guest_Bader_charge_e": -0.31, "segregation_energy_eV": -0.19}}, {"form": "in place of Al, 2.9 Å from the plane", "such_places_per_nm2": 1.08, "r²SCAN": {"site_without_the_guest": {"neighbours": "8 Ni at a mean 2.46 Å and 6 Al at a mean 2.90 Å", "Voronoi_volume_A3": 11.7}, "guest_to_neighbours_A": {"Ni": [2.38, 2.45, 2.46, 2.48, 2.48, 2.49, 2.55, 2.55], "Al": [2.7, 2.87, 2.87, 2.87, 2.9, 2.94]}, "guest_Voronoi_volume_A3": 11.7, "largest_move_of_the_host_A": 0.07, "segregation_energy_eV": 0.04}}, {"form": "in place of Al, 2.9 Å from the plane", "such_places_per_nm2": 1.08, "r²SCAN": {"site_without_the_guest": {"neighbours": "8 Ni at a mean 2.48 Å and 6 Al at a mean 2.89 Å", "Voronoi_volume_A3": 11.8}, "guest_to_neighbours_A": {"Ni": [2.36, 2.45, 2.46, 2.5, 2.51, 2.53, 2.54, 2.68], "Al": [2.72, 2.76, 2.77, 2.84, 2.92, 3.06]}, "guest_Voronoi_volume_A3": 11.8, "largest_move_of_the_host_A": 0.1, "guest_Bader_charge_e": -0.13, "segregation_energy_eV": 0.06}}, {"form": "in place of Al, 2.8 Å from the plane", "such_places_per_nm2": 1.08, "r²SCAN": {"site_without_the_guest": {"neighbours": "8 Ni at a mean 2.48 Å and 5 Al at a mean 2.88 Å", "Voronoi_volume_A3": 11.9}, "guest_to_neighbours_A": {"Ni": [2.4, 2.47, 2.49, 2.51, 2.52, 2.52, 2.57, 2.6], "Al": [2.72, 2.77, 2.8, 2.89, 2.91]}, "guest_Voronoi_volume_A3": 12.0, "largest_move_of_the_host_A": 0.08, "guest_Bader_charge_e": -0.12, "segregation_energy_eV": 0.08}}, {"form": "in place of Al, 0.7 Å from the plane (the tightest site)", "such_places_per_nm2": 1.08, "r²SCAN": {"site_without_the_guest": {"neighbours": "2 N at a mean 2.22 Å, 6 Ni at a mean 2.49 Å and 5 Al at a mean 2.96 Å", "Voronoi_volume_A3": 11.7}, "guest_to_neighbours_A": {"Ni": [2.32, 2.32, 2.45, 2.51, 2.59, 2.78], "N": [2.37, 2.48], "Al": [2.65, 2.69, 2.72, 3.3]}, "guest_Voronoi_volume_A3": 12.3, "largest_move_of_the_host_A": 0.22, "guest_Bader_charge_e": 0.04, "segregation_energy_eV": 0.08}}, {"form": "in place of Al, 1.0 Å from the plane (the roomiest site)", "such_places_per_nm2": 1.08, "r²SCAN": {"site_without_the_guest": {"neighbours": "1 N at a mean 1.94 Å and 4 Ni at a mean 2.50 Å", "Voronoi_volume_A3": 15.8}, "guest_off_that_site_A": 0.64, "guest_to_neighbours_A": {"N": [1.97], "Ni": [2.32, 2.52, 2.68], "Al": [2.69, 2.76, 2.87, 3.21, 3.21]}, "guest_Voronoi_volume_A3": 17.1, "largest_move_of_the_host_A": 0.18, "guest_Bader_charge_e": 0.19, "segregation_energy_eV": 0.5}}], "lowest_form": {"segregation_energy_eV": {"r²SCAN": -0.32, "PBEsol": -0.29, "RPBE": -0.29}, "agreement": "The methods agree on the sign. In r²SCAN, PBEsol and RPBE the interface binds the guest. They span 0.03 eV, or 9% of the largest."}, "cohesion": {"method": "The cell is parted between its two materials by 13 Å of vacuum, with a dipole correction, and relaxed. The change in the work of separation is the guest's energy on the faces less that in its lowest form at the interface (Rice and Wang's measure), so a positive one strengthens it and a negative one embrittles it. This is ideal brittle parting, with no plasticity, and it matters only as far as the guest gathers there. r²SCAN relaxed 4 of the potential's forms on the faces. The two materials stay joined at the cell's second interface.", "lab_check": "This sort missed its lab check, of the sign of a guest's effect on adhesion. With the guest in the lowest form that counted on either face, r²SCAN (in some cases r²SCAN+rVV10) had the right sign in 12 of 13 cases where it lowers a measured adhesion, and in 6 of 11 where it raises one (3 of 11 before we found values on oxides' faces unsound, and stopped counting them). With the guest kept on the wire's face those were 9 of 13 and 9 of 11. Most of the measurements are loose, and a bare face can be far more reactive than a real one.", "doubts": ["Some of these results are doubtful; see the notes after them."], "with_the_guest_on_the_face_of_the_wire": {"form": "in place of Al, 0.3 Å beneath the outermost plane of the face of NiAl", "r²SCAN": {"site_without_the_guest": {"neighbours": "3 Ni at a mean 2.44 Å and 4 Al at a mean 2.86 Å"}, "guest_to_neighbours_A": {"Ni": [2.39, 2.4, 2.49], "Al": [2.55, 2.79, 2.83, 2.89]}, "largest_move_of_the_host_A": 0.09, "guest_Bader_charge_e": -0.28, "change_in_work_function_eV": -0.1, "segregation_energy_eV": -0.4}, "change_in_work_of_separation_eV_per_guest": {"r²SCAN": -0.08, "PBEsol": -0.06, "RPBE": -0.22}, "at_this_coverage": {"r²SCAN": {"J_m2": -0.01, "percent_of_the_clean_work": -0.3}}, "agreement": "The methods agree on the sign. In r²SCAN, PBEsol and RPBE it lowers the work of this parting, which may not be the easiest. They span 0.16 eV, or 73% of the largest."}, "with_the_guest_on_the_face_of_the_other_material": "No form there counted, so there's no value, though that parting may be the easier one.", "notes_on_the_results": {"doubts": ["In r²SCAN, PBEsol and RPBE, on the faces, the cell without the guest is magnetic, and the guest can change its moments.", "The clean NiAl parts more easily within itself, so this isn't where the joint would break, and its own atoms may also gain by staying on the other face."]}}, "structure": {"about": "The lowest form at the interface, relaxed in r²SCAN, in Å, from the guest outwards. The interface is normal to z.", "cell": [[0.0, 8.099, 0.0], [-11.454, 0.0, 0.0], [0.233, -0.344, 24.457]], "atoms": "Cu 0.00 0.00 0.00; Ni -1.38 1.92 -0.16; Al -0.06 -1.39 1.96; Ni 1.30 2.05 -0.07; Ni 1.45 -0.07 -1.98; Ni 1.35 -2.06 0.10; Ni -1.47 -0.07 -2.00; Ni -1.40 -2.06 0.12; Al -2.70 -0.08 0.13; Al 2.70 -0.03 0.12; Al -0.02 -2.05 -1.93; Al 0.00 1.94 -2.07; Al 2.28 1.99 2.02; Al -2.26 2.19 1.95; N -0.30 -0.79 3.75; Al -0.18 3.97 0.14; Al 2.85 1.98 -1.94; Al 0.01 -0.06 -3.99; Al 2.87 -2.08 -1.89; Al -2.90 1.99 -1.96; Al -2.87 -2.13 -1.87; Al 2.84 -1.98 2.09; Al -2.67 -2.71 2.02; Ni 1.17 -3.69 2.02; N 1.80 1.49 3.80; Ni -4.05 -0.04 2.01; N -1.48 2.19 3.72; Ni 4.14 1.95 0.18; Ni -4.20 1.89 0.15; Al 1.42 -0.28 4.39; Ni 1.38 4.01 -1.93; Ni 4.29 -0.05 -1.84; Ni -1.47 -2.07 -3.92; Ni -4.27 -0.06 -1.91; Ni -1.43 3.99 -1.97; Ni 1.45 -2.10 -3.92; Al -1.73 0.41 4.34; Ni -1.47 1.96 -4.01; Ni 1.46 1.97 -4.01; Ni -4.20 -2.15 0.22; Ni 4.34 -0.07 1.91; Ni 4.29 -2.07 0.20; Ni -2.75 3.90 0.16; Al 2.73 4.02 0.11; Al 2.88 -0.06 -3.95; Al -2.89 -0.05 -3.97; N 2.79 -1.50 3.93; Al 0.32 2.64 4.32; Al -0.66 -2.53 4.46; N -3.49 -0.02 3.91; N -2.43 -2.90 3.89; N 0.70 -3.70 3.92; Al -0.02 3.99 -3.97; Al -5.63 -0.09 0.12; Ni 4.07 3.85 2.04; Ni -4.32 3.59 2.01; Al 3.51 1.94 4.51; Al 2.43 -3.28 4.50; Ni -4.29 3.98 -1.82; Ni 4.28 3.99 -1.85; Ni -1.43 -0.06 -5.98; Al -3.81 -1.73 4.52; Ni 4.31 1.98 -3.94; Ni -4.32 -2.06 -3.91; Ni -4.33 1.97 -3.96; Ni 4.31 -2.09 -3.91; Ni 1.45 -0.05 -6.02; Al -2.80 3.41 4.43; N 4.90 0.79 3.82; Al 5.59 1.87 2.19; Al 2.87 3.99 -3.92; Al 0.00 -2.08 -5.94; Al 0.00 1.97 -5.99; Al -2.89 4.00 -3.95; Al -5.74 1.96 -1.86; Al -5.72 -2.09 -1.85; Al -5.65 -2.18 2.13; Al 4.53 -0.99 4.47; N 1.39 -0.30 6.30; N -1.71 0.41 6.28; N 3.84 3.69 4.00; Al -4.79 1.16 4.52; N -4.56 2.94 3.93; N 0.34 2.61 6.27; N -0.68 -2.52 6.35; Al 2.87 -2.08 -5.94; Al 2.87 1.97 -5.98; Al 5.70 3.94 0.15; Al -2.88 1.97 -5.99; Al -2.88 -2.08 -5.95; Al -5.74 -0.06 -3.92; Al -0.35 -0.76 6.91; N -5.56 -2.20 4.01; Al 1.72 1.45 6.91; Ni 1.44 4.00 -5.96; Al -1.38 2.16 6.89; Ni -1.44 4.00 -6.01; Ni 4.29 -0.05 -6.00; Ni -4.32 -0.05 -5.99; N 3.49 1.89 6.38; N 2.44 -3.26 6.39; Al 2.77 -1.49 6.92; N -3.80 -1.78 6.40; N -2.76 3.37 6.34; Al -3.44 -0.02 6.95; N 4.52 -1.02 6.37; Al 0.69 -3.73 6.91; Al -2.42 -2.98 6.95; Al -5.72 4.00 -3.89; Al 0.04 -0.05 -8.04; N -4.84 1.16 6.39; Al 5.56 -3.96 4.52; Ni 1.43 -2.09 -7.93; Ni -1.40 -2.08 -7.94; Ni -1.42 1.95 -8.00; Ni 4.30 4.00 -5.95; Ni 1.44 2.00 -8.00; Ni -4.31 3.99 -5.99; Al -2.85 -0.05 -8.00; Al -5.74 1.97 -5.97; Al -5.73 -2.08 -5.95; Al 4.87 0.72 6.98; Al 2.85 -0.04 -8.09; Al 3.82 3.66 6.96; Al -4.51 2.93 6.96; N -0.36 -0.74 8.81; Al -0.02 3.99 -8.04; N 1.73 1.47 8.81; Al -5.55 -2.22 6.96; N -1.39 2.19 8.80; Ni 4.28 2.00 -7.97; Ni 4.26 -2.07 -7.97; Ni -4.31 1.97 -7.97; Ni -4.29 -2.07 -7.97; N 2.76 -1.48 8.82; N 5.57 -3.99 6.42; Al 2.85 4.00 -8.00; Al -2.85 3.99 -8.04; Al 1.38 -0.29 9.39; N -3.46 0.00 8.85; N 0.69 -3.70 8.82; Al -1.72 0.44 9.44; N -2.42 -2.96 8.84; Al 0.35 2.65 9.40; Al -0.67 -2.50 9.43; Al -5.76 -0.04 -8.03; Ni -1.38 -0.07 -10.02; N 4.86 0.74 8.87; Al 0.00 -2.07 -9.98; Al 0.00 1.97 -10.02; Al 3.47 1.92 9.44; Al 2.43 -3.24 9.43; Al -3.79 -1.76 9.42; N 3.80 3.68 8.85; N -4.52 2.94 8.85; Al -2.77 3.37 9.39; Ni 1.46 -0.03 -10.28; Al 4.51 -1.02 9.40; Al -2.85 -2.06 -9.94; Al 2.85 -2.08 -9.97; Al -2.88 1.96 -9.99; Al -5.73 4.00 -8.01; Al 2.89 2.00 -10.04; N -5.55 -2.21 8.86; Al -4.84 1.19 9.46; Ni -4.26 -0.04 -9.99; Ni 1.39 4.01 -10.05; Ni -1.44 3.96 -10.20; Ni 4.30 -0.02 -10.16; N 1.37 -0.32 11.27; N -1.72 0.43 11.35; Ni 4.24 4.02 -10.00; N 0.36 2.61 11.30; Al 5.55 -3.98 9.42; N -0.66 -2.53 11.34; Al -5.72 -2.07 -9.92; Ni -4.31 4.00 -10.07; Al -5.73 1.99 -10.00; Al -0.34 -0.77 11.99; N 3.47 1.89 11.35; N 2.44 -3.25 11.34; N -3.78 -1.80 11.33; N -2.78 3.34 11.28; Al 1.72 1.41 11.89; N 4.51 -1.05 11.29; Al -1.39 2.21 11.92; Al 2.75 -1.47 11.89; N -4.85 1.16 11.38; Al -2.40 -3.04 11.89; Al -3.46 -0.06 12.02; Al 0.71 -3.77 11.99; Al 4.85 0.68 11.95; Al 3.81 3.66 12.01; Al -4.51 2.95 11.97; N 5.55 -4.00 11.32; Al -5.55 -2.23 11.82"}, "run_times": ["relaxations with the learned potential PET-MAD, which propose the guest's sites, 3 runs (128 to 196 atoms): 65 to 293 s each on 16 vCPUs (Intel Xeon).", "r²SCAN relaxation, 12 runs (128 to 196 atoms): 128 to 695 s each on 8 vCPUs (AMD EPYC, Intel Xeon).", "r²SCAN single point, with a search for lower electronic states, in the DFT code (128 atoms): 36 s on one H200.", "r²SCAN single point, with a search for lower electronic states, in the DFT code, 9 runs (128 to 196 atoms): 262 to 3,360 s each on 16 vCPUs (AMD EPYC, Intel Xeon, Intel Xeon Platinum 8488C).", "PBEsol stresses of the perfect crystal, for its lattice, in the DFT code (2 atoms): 5 s on 16 vCPUs (AMD EPYC).", "PBEsol single point, with a search for lower electronic states, in the DFT code, 2 runs (128 to 196 atoms): 77 to 641 s each on 16 vCPUs (AMD EPYC, AMD EPYC 9755).", "PBEsol single point, with a search for lower electronic states, in the DFT code (128 atoms): 19 s on one H200.", "RPBE stresses of the perfect crystal, for its lattice, in the DFT code (2 atoms): 7 s on 16 vCPUs (AMD EPYC).", "RPBE single point, with a search for lower electronic states, in the DFT code, 2 runs (128 to 196 atoms): 101 to 612 s each on 16 vCPUs (AMD EPYC, AMD EPYC 9755).", "RPBE single point, with a search for lower electronic states, in the DFT code, 5 runs (128 to 196 atoms): 23 to 107 s each on one H100.", "r²SCAN single point, with a search for lower electronic states, in the DFT code, 2 runs (196 atoms): 52 to 179 s each on one H100.", "PBEsol single point, with a search for lower electronic states, in the DFT code, 4 runs (196 atoms): 24 to 106 s each on one H100.", "r²SCAN relaxation (196 atoms): 31 s on one H100.", "r²SCAN relaxation, 5 runs (196 atoms): 545 to 1,502 s each on 16 vCPUs (AMD EPYC, Intel Xeon).", "r²SCAN single point, with a search for lower electronic states, in the DFT code, 2 runs (196 atoms): 1,642 to 5,130 s each on 32 vCPUs (AMD EPYC, Intel Xeon)."]}